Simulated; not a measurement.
{"formula": "Mn2ZrS4", "space_group": "P4_122", "property": "lattice thermal conductivity", "of": {"temperature_K": 300}, "method": {"name": "the phonons' Boltzmann equation with three-phonon, four-phonon and isotope scattering but none by spins, and wave-like tunnelling between branches, on forces from r²SCAN", "program": "The DFT code, phono3py 4.13 and FourPhonon 1.3, with our own scripts for the force constants", "known_error": "In our test of r²SCAN near 300 K on 44 crystals that are bonded in three dimensions, it lay typically 13% above single crystals' measured values and 50% above polycrystals', and one in ten was off by a factor of 2. None of those was a metal or a magnet, or held hydrogen."}, "notes": ["The crystal is taken as perfectly ordered, and any mixing of its elements on one kind of site, as in a solid solution, would usually lower the conductivity, and greatly if their masses differ widely.", "The conductivity is a mean over directions, for the perfect lattice as it is at 0 K, whether or not that survives to this temperature.", "The force constants were fitted to the forces in 50 randomly displaced supercells, with Born charges found by perturbation theory with PBEsol+U, on the crystal as relaxed in that, with a U of 3.9 eV on Mn.", "The forces are those of the ferrimagnetic state that was calculated, at 0 K. Heat that the spins carry is left out, and so is their scattering of phonons. That scattering would lower the lattice's part, above all where the spins are disordered. In our test at 300 K, MnF₂, MnO and MnTe, and NiO and Fe₂O₃ with a U, came out at 0.7 to 1.4 times their measured conductivities, but Cr₂O₃ at 3.4 times.", "The strongest bonds set the cubic forces' share, which says little of a loosely held atom.", "The carriers' medians are weighted by the heat that each mode carries, and that of the free path needn't be the product of the other two. These medians follow whichever modes still carry the heat, so more scattering can raise them.", "Branches are counted from the lowest at each wavevector.", "The phonons' mesh has 245 wavevectors, and a listed mode's share of the heat is that of all its equivalent wavevectors together. The modes nearest Γ also stand for the longer waves that the mesh misses, so their shares, and those of the lowest frequencies, depend on the mesh.", "Tunnelling between branches is in the conductivity, and is left out of the shares of the heat and of the medians.", "An element's sites are numbered in the order in which the structure lists them.", "The heat capacity and the diffusivity too are the vibrations' alone.", "Wavevectors q are in the reciprocal axes of the conventional cell.", "The remaining notes are on the crystal's structure and ground state.", "r²SCAN can choose the wrong magnetic order, or give one to a crystal that really has none."], "caution": "The crystal's structure or ground state is in some doubt; see the notes after the results.", "structure": {"cell": {"a": 7.469, "c": 10.508}, "sites": [["Mn", "4a", 0, 0.2458, 0], ["Mn", "4c", 0.2497, 0.2497, 0.375], ["Zr", "4b", 0.5, 0.2336, 0], ["S", "8d", 0.0104, 0.2484, 0.7558], ["S", "8d", 0.2534, 0.4857, 0.9942]], "relaxed_in": "r²SCAN", "starting_structure": "a calculated one from the Alexandria database"}, "values": {"conductivity_W_per_m_K": 3.0, "conductivity_by_axis_W_per_m_K": {"a": 2.9, "b": 2.9, "c": 3.1}, "isotopically_pure_conductivity_W_per_m_K": 3.0, "conductivity_in_100_nm_grains_W_per_m_K": 1.7, "conductivity_by_axis_within_one_100_nm_grain_W_per_m_K": {"a": 1.6, "b": 1.6, "c": 1.8}, "frequency_below_which_heat_is_carried_in_100_nm_grains_cm-1": {"50%": 44, "90%": 107}, "percent_of_heat_by_the_lowest_three_branches_in_100_nm_grains": 76, "lattice_thermal_diffusivity_mm2_per_s": 1.6, "isochoric_heat_capacity_MJ_per_m3_K": 1.82, "heat_carriers": {"median_free_path_nm": 92, "median_speed_km_per_s": 2.7, "median_lifetime_ps": 25, "percent_of_heat_capacity_that_carries_half_the_heat": 0.26}, "frequency_below_which_heat_is_carried_cm-1": {"50%": 36, "90%": 63}, "percent_of_heat_by_frequency_cm-1": {"0 to 20": 18, "20 to 40": 40, "40 to 60": 31, "60 to 80": 3, "80 to 100": 2, "100 to 120": 2, "over 120": 4}, "percent_of_heat_by_branch": {"1": 22, "2": 35, "3": 29, "4": 3, "5": 1, "6": 0, "7 to 84": 9}, "modes_that_carry_the_most_heat": [{"branch": 3, "at": "q = (1/7, 0, 1/5)", "equivalent_wavevectors": 8, "frequency_cm-1": 49, "speed_km_per_s": 5.2, "lifetime_ps": 25, "percent_of_heat": 9.4}, {"branch": 3, "at": "q = (1/7, 0, 0)", "equivalent_wavevectors": 4, "frequency_cm-1": 34, "speed_km_per_s": 5.1, "lifetime_ps": 43, "percent_of_heat": 9.2}, {"branch": 2, "at": "q = (1/7, 0, 0)", "equivalent_wavevectors": 4, "frequency_cm-1": 19, "speed_km_per_s": 2.9, "lifetime_ps": 94, "percent_of_heat": 6.6}, {"branch": 2, "at": "q = (1/7, 1/7, 1/5)", "equivalent_wavevectors": 8, "frequency_cm-1": 32, "speed_km_per_s": 2.8, "lifetime_ps": 49, "percent_of_heat": 4.6}, {"branch": 2, "at": "q = (0, 0, 1/5)", "equivalent_wavevectors": 2, "frequency_cm-1": 19, "speed_km_per_s": 2.9, "lifetime_ps": 110, "percent_of_heat": 3.6}, {"branch": 1, "at": "q = (0, 0, 1/5)", "equivalent_wavevectors": 2, "frequency_cm-1": 19, "speed_km_per_s": 2.9, "lifetime_ps": 97, "percent_of_heat": 3.4}, {"branch": 3, "at": "q = (0, 0, 1/5)", "equivalent_wavevectors": 2, "frequency_cm-1": 31, "speed_km_per_s": 4.8, "lifetime_ps": 34, "percent_of_heat": 3.3}, {"branch": 2, "at": "q = (1/7, 0, 1/5)", "equivalent_wavevectors": 8, "frequency_cm-1": 23, "speed_km_per_s": 2.5, "lifetime_ps": 37, "percent_of_heat": 3.3}], "heat_capacity_weighted_anharmonic_linewidth_percent_of_frequency": 3.5, "cubic_forces_at_classical_thermal_displacements_percent_of_harmonic": 21, "four_phonon_percent_of_heat_carrying_phonons_scattering": 9, "tunnelling_percent_of_conductivity": 11}, "ground_state": {"method": "r²SCAN", "program": "dft", "energy_above_hull_meV_per_atom": 21, "magnetic_order": "ferrimagnetic"}, "notes_on_the_results": {"notes": ["The conductivity would be 9% higher without four-phonon scattering, and unchanged in the relaxation-time approximation.", "Our own correction for the longest sound waves, which phono3py's mesh samples poorly, gives 19% of the conductivity.", "The grains' walls are taken to scatter every phonon. The conductivity in grains includes 0.34 W/(m K) of tunnelling, which was calculated again with the walls' scattering added to the modes' widths. The values by axis within one grain include tunnelling.", "Tunnelling isn't calculated again for the mean values without four-phonon scattering and with one isotope of each element, but is held at 0.33 W/(m K).", "By the fitted force constants, the lowest optical mode at Γ is 60 cm⁻¹, with 59% of its kinetic energy on Zr, 24% on S (12% on S2 and 12% on S1) and 17% on Mn (13% on Mn1); and the lowest mode of the waves that double the cell, at X, is 43 cm⁻¹, moving the atoms mostly perpendicular to c, with 42% of its kinetic energy on Zr, 34% on S (19% on S2 and 14% on S1) and 25% on Mn (14% on Mn2 and 10% on Mn1). A mode can be low because its atoms are heavy, so these shares needn't show which atom is held most loosely.", "A separate calculation of its harmonic spectrum, by frozen waves, found no imaginary mode at its own wavevectors.", "The remaining notes are on the crystal's structure and ground state.", "Without a U, the gap in r²SCAN of a compound with moments on an open d shell can be several times too narrow."]}, "run_times": {"this_property": ["Drawing of randomly displaced supercells: 2 s on 4 vCPUs (Intel Xeon).", "r²SCAN single point, 54 runs (spin-polarised): from 69 s (84 atoms, 12 k-points) to 4.7 min (140 atoms, 18 k-points) on 16 vCPUs, summing to 2.4 h.", "PBEsol+U single point, 3 runs (28 atoms, spin-polarised): from 23 s (3×3×3 k-mesh) to 74 s (64 k-points) on 4 vCPUs, summing to 2.1 min.", "PBEsol+U search for the lowest filling of the orbitals (28 atoms, 4 k-points, spin-polarised, light settings): 23 s on 4 vCPUs (Intel Xeon).", "PBEsol+U relaxation (28 atoms, 36 k-points, spin-polarised, 5 steps): 28 s on 16 vCPUs (AMD EPYC).", "PBEsol+U single point with band energies, 2 runs (28 atoms, 64 k-points, spin-polarised): 27 s (bands at 5 k-points) and 59 s (bands at 64 k-points) on 16 vCPUs (AMD EPYC).", "PBEsol+U DFPT permittivity and Born charges with their ground state (28 atoms, 64 k-points, further k-points of its own for the field's response, spin-polarised): 2.7 min on 16 vCPUs (AMD EPYC).", "phono3py and FourPhonon, phonon Boltzmann transport with three-phonon scattering and randomly sampled four-phonon processes, after a fit of force constants to given forces (28 atoms, 245 three-phonon q-points): 4.2 min on 16 vCPUs (Intel Xeon).", "Together these used 41 vCPU-hours."]}}